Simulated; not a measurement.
{"formula": "NiPt3", "space_group": "Imm2", "property": "plasma frequency and Fermi velocity", "method": {"name": "r²SCAN", "program": "The DFT code and BoltzTraP2 26.3.1", "known_error": "In our tests on 28 metals, its plasma frequencies missed the measured ones by 13% in the median and were mostly too high, most of all in the magnets Fe and FeSn, at 1.7 and 2.6 times the measured."}, "notes": ["BoltzTraP2 interpolated the bands from 4063 irreducible k-points. The sums over the Fermi surface are at 300 K, without spin–orbit coupling. The plasma frequency is Drude's, unscreened. All electrons are taken to have one mean free path λ, which isn't calculated. Correlations that make electrons heavier are left out.", "These are the figures of the magnetic order that is given, and can change much with that order.", "The remaining notes are on the crystal's structure and ground state.", "r²SCAN can give a metal moments that are too large, or that the real one lacks, and can choose the wrong order."], "structure": {"cell": {"a": 2.719, "b": 9.105, "c": 4.687}, "sites": [["Ni", "2a", 0, 0, 0], ["Pt", "2b", 0, 0.5, 0.0098], ["Pt", "4d", 0, 0.2542, 0.6702]], "relaxed_in": "r²SCAN", "starting_structure": "a calculated one from the Alexandria database"}, "values": {"plasma_frequency_eV": 6.03, "rms_fermi_velocity_1e5_m_per_s": 4.69, "resistivity_times_mean_free_path_1e-16_ohm_m2": 7.38, "lowest_plasma_frequency_eV": 5.04, "highest_plasma_frequency_eV": 7.1, "resistivity_times_mean_free_path_along_best_axis_1e-16_ohm_m2": 5.37, "resistivity_times_mean_free_path_along_worst_axis_1e-16_ohm_m2": 10.1, "spin_polarisation_of_current_percent": 26}, "ground_state": {"method": "r²SCAN", "program": "dft", "energy_above_hull_meV_per_atom": 76, "magnetic_order": "ferromagnetic"}, "notes_on_the_results": {"notes": ["The plasma frequency is 7.10 eV along a, 5.76 along c and 5.04 along b, with a root mean square of 6.03.", "The resistivity times λ is 5.37 × 10⁻¹⁶ Ω m² along a, 8.28 along c and 10.1 along b, with a harmonic mean of 7.38.", "The mean plasma frequency is 4.79 eV for the majority spin and 3.66 eV for the minority spin, which add in squares. In these sums the two spins have 0.32 and 0.60 states per eV and atom, with root-mean-square velocities of 6.29 and 3.53 × 10⁵ m/s. With one relaxation time, the current's spin polarisation is 26%, in favour of the majority spin.", "The remaining notes are on the crystal's structure and ground state.", "Another structure of this formula, one built by analogy with a form of CoPt₃, in space group R-3m, lies 73 meV per atom below the crystal."]}, "run_times": {"this_property": ["r²SCAN single point with band energies, 12 runs (4 atoms, 3,645 k-points, spin-polarised): from 32 s (bands at 210 k-points) to 47 s (bands at 320 k-points) on 16 vCPUs (AMD EPYC), summing to 7.6 min.", "BoltzTraP2, band interpolation and Boltzmann transport, 3 runs (4 atoms, 15 bands): from 29 s (210 irreducible k-points) to 50 s (1,483 irreducible k-points) on 4 vCPUs (AMD EPYC), summing to 1.9 min.", "BoltzTraP2, band interpolation and Boltzmann transport (4 atoms, 15 bands, 4,063 irreducible k-points): 2.1 min on 32 vCPUs (Intel Xeon).", "Together these used 3.3 vCPU-hours."]}}